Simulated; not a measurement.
{"formula": "C4H4ClNOS", "space_group": "P2_1/c", "property": "band gap", "method": {"name": "HSE06, without phonons or spin–orbit coupling, but for the values that name the coupling", "program": "dft", "known_error": "In our tests on crystals of molecules or rare-gas atoms, HSE06's gap was 2 to 4.6 eV narrower than our G₀W₀'s and 3.8 narrower than one measured band gap, though 0.3 above one edge of absorption."}, "notes": ["HSE06's band edges were sought on its k-mesh, at points where the ground state's bands lie at or near their edges, and where its own levels pointed to a narrower gap. So a place that symmetry doesn't fix is usually taken from those bands, and is only rough.", "Coordinates of k are in the reciprocal axes of the conventional cell."], "structure": {"cell": {"a": 7.984, "b": 13.686, "c": 5.65, "beta": 108.02}, "sites": [["C", "4e", 0.0863, 0.0997, 0.3193], ["C", "4e", 0.0976, 0.5731, 0.2798], ["C", "4e", 0.1915, 0.6034, 0.1314], ["C", "4e", 0.2865, 0.1728, 0.7137], ["H", "4e", 0.1494, 0.5319, 0.4507], ["H", "4e", 0.2992, 0.138, 0.8919], ["H", "4e", 0.3069, 0.2514, 0.7383], ["H", "4e", 0.3827, 0.142, 0.6339], ["O", "4e", 0.2077, 0.0821, 0.2327], ["N", "4e", 0.1134, 0.1517, 0.5394], ["S", "4e", 0.0681, 0.6644, 0.8695], ["Cl", "4e", 0.4111, 0.5899, 0.1767]], "relaxed_in": "r²SCAN+rVV10", "starting_structure": "a measured one from the Crystallography Open Database"}, "values": {"band_gap_eV": 4.16, "gap_type": "indirect", "valence_top_at": "zone-boundary point k = (0.5, 0, 0)", "conduction_bottom_at": "near k = (0.36, 0.08, −0.49)", "least_direct_gap_eV": 4.3, "least_direct_gap_at": "zone-boundary point k = (0.5, 0, 0)", "band_gap_with_spin_orbit_eV": 4.16}, "ground_state": {"method": "r²SCAN+rVV10", "program": "dft", "energy_above_hull_meV_per_atom": 354, "band_gap_eV": 3.34, "magnetic_order": "none"}, "notes_on_the_results": {"notes": ["Spin–orbit coupling doesn't change the gap in r²SCAN on this structure, and so is taken not to change HSE06's."]}, "run_times": {"this_property": ["HSE06 single point with band energies (48 atoms, 12 k-points, bands at 7 k-points): 32 s on 16 vCPUs (AMD EPYC).", "r²SCAN single point, 2 runs (48 atoms): 7 s (24 k-points) and 15 s (90 k-points) on 16 vCPUs (AMD EPYC).", "r²SCAN single point with band energies, 3 runs (48 atoms, 24 k-points): from 10 s (bands at 15 k-points) to 19 s (bands at 45 k-points) on 16 vCPUs (AMD EPYC), summing to 48 s.", "r²SCAN+SOC single point with band energies (48 atoms, 24 k-points, with a search for the band edges over many further k-points): 21 s on 16 vCPUs (AMD EPYC).", "Together these used 33 vCPU-minutes.", "Of these, the runs added for a study of the band edges with spin–orbit coupling (methods run: r²SCAN, r²SCAN+SOC) used 24 vCPU-minutes.", "A calculation may also rest on runs that weren't added for it."]}}